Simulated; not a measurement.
{"material": "amorphous SiO₂/largely crystalline HfO₂ with an oxide layer of Be, at 3.6×10¹⁴ cations/cm²", "family": "thinner and thicker dipole layers between amorphous silica and largely crystalline hafnia", "design": {"dopant": "Be", "codopant": null, "share": 50, "cations": 4}, "added_cations_1e14_per_cm2": {"Be": 3.63}, "method": "Learned potentials made this structure. NEP89 quenched the two films, and PET-MAD relaxed them, and then, with every mass set to 25 u, melted the middle of the stack at 5000 K, held it at 3200 K for 4.5 ps, cooled it to 1400 K in 9 ps and then to 100 K, and relaxed it. r²SCAN at 500 eV (PAW, Γ point, dipole correction) then relaxed it for up to 12 steps, towards 0.12 eV/Å. Atoms tagged 0 stayed where the potentials put them, and those tagged 2 moved as one body. The undoped stacks' and crystalline oxides' values were calculated beforehand in the DFT code, with the same PAW files. A threshold shift is the vacuum step of a blank, which is the same stack with a layer of HfO₂, less this stack's. The blank's layer has as many cations as this one. What HSE06 adds to the blank is taken from a blank with eight. No cell was tested for whether bonds still join the silica to the hafnia.", "check_against_measurements": "At this dose the method failed its check. With La, Al and Y, mean shifts from the blank were 0.165 V off, where predicting no shift gives 0.166, though the three came out in the measured order. From the stack with no layer, which wasn't the check's zero, they were 0.05 V off. The measured values were interpolated or scaled from other doses, and the other elements and quantities are unchecked at this one. No measured shift was compared for Be.", "limits": "There is no silicon channel, gate metal or fixed charge, and the layer was put at the interface by hand. The potentials have no explicit long-range electrostatics. PET-MAD's energies favour large dipoles more than r²SCAN's do, so it probably exaggerates differences between layers. The slab's free faces can set its gap. The melt's height is fixed by an assumed volume for each oxide, which the added thickness mostly repeats.", "note": "This is one small glass. Its step scatters from glass to glass by 0.6 to 1.2 V, depending on the layer, so only the mean of many is a prediction. A state's shares are as the DFT code divides it among the atoms, and another division would give other shares.", "zero_of_the_shifts": "The blank only adds HfO₂ to HfO₂, which should shift nothing, yet its vacuum step lies 0.21 ± 0.05 V from that of the stack with no layer, for an unknown cause. So the zero of these shifts is unsure by about that much, and those from the blank were mostly more negative than the measured ones.", "threshold_shift_of_all_cells_V": {"mean": 0.007, "standard_error": 0.064, "cells": 128, "mean_from_the_stack_with_no_layer": 0.22}, "r2SCAN": {"vacuum_step_hafnia_less_silica_eV": -0.759, "slab_gap_eV": 4.006, "highest_filled_state_shares": {"O": 0.96, "Si": 0.0, "Hf": 0.04, "Be": 0.0}, "lowest_empty_state_shares": {"O": 0.4, "Si": 0.0, "Hf": 0.59, "Be": 0.0}, "threshold_shift_V": -0.856, "largest_force_left_eV_per_angstrom": 0.092, "dopants": {"Be": {"effective_coordination_number": 2.91, "oxygen_bond_angstrom": 1.538, "share_of_its_oxygens_on_Si": 0.89, "share_of_its_oxygens_on_Hf": 0.33}}, "Si_O_Si_bridges": 41, "oxygens_on_one_Si": 14, "O_O_bonds": 0}, "structure_from_the_learned_potentials": {"cell_angstrom": [10.5, 10.5, 27.0], "elements": "O O Si O O O O Si O O O Si O O O Si O Si Si O O O O O O O Si O Si Si O O O Si O O Si O Si O Si O O O O Si O O Si O Si O O O O Si O O Si O O Si Si O O Si Si O Si Si O O O O Hf O O O O O O O O O Hf Hf O Hf Hf O O Hf O Hf O O O Hf O Hf Hf O O O O O O Hf Hf O O O Hf Hf O O Hf O Hf O O Hf O O O Hf O O O O Hf Hf O Hf O O O Hf O O O O Hf Hf Be Be O O O Be O Be", "tags": "10001001100001100100101100100110101011111001100111110011100001001111001122121112221222121112211211212121222122111212121122221221111222112111212111111111", "positions_angstrom": [[6.4, 8.959, 9.877], [10.329, 9.98, 5.397], [3.38, 1.358, 6.1], [6.757, 5.049, 8.294], [0.679, 9.414, 9.943], [6.169, 8.656, 5.596], [4.841, 9.188, 7.779], [3.484, 9.036, 11.611], [3.027, 5.395, 11.784], [3.032, 5.545, 5.171], [8.821, 7.913, 5.472], [7.364, 7.682, 6.14], [7.902, 3.769, 6.325], [8.297, 7.118, 10.112], [3.546, 1.91, 10.494], [0.332, 0.782, 6.215], [10.494, 8.426, 7.505], [4.32, 2.014, 9.068], [10.331, 9.633, 8.594], [9.469, 2.91, 8.321], [9.25, 4.664, 10.358], [4.723, 3.605, 8.921], [4.999, 5.957, 10.115], [5.464, 0.851, 9.23], [10.488, 4.592, 6.616], [1.016, 7.548, 5.206], [10.247, 3.575, 9.614], [3.54, 8.05, 5.834], [9.413, 3.357, 6.76], [4.407, 6.184, 11.604], [10.051, 1.861, 13.197], [0.295, 0.471, 7.818], [0.242, 2.566, 10.764], [10.304, 8.426, 5.875], [4.366, 7.736, 12.016], [1.853, 0.997, 5.779], [0.571, 8.309, 11.139], [5.464, 5.482, 12.691], [3.58, 1.45, 12.053], [7.802, 4.168, 12.715], [0.72, 2.54, 12.351], [9.912, 2.078, 5.893], [6.963, 6.157, 5.836], [6.598, 4.012, 10.73], [0.948, 4.504, 9.079], [3.625, 4.202, 5.938], [1.872, 6.428, 7.337], [1.946, 8.664, 11.982], [7.769, 8.344, 9.243], [3.782, 9.373, 10.059], [5.759, 4.681, 9.482], [9.829, 8.535, 12.186], [3.558, 1.579, 7.707], [3.666, 2.724, 5.248], [4.684, 2.233, 12.964], [5.144, 9.738, 9.243], [3.947, 10.383, 12.384], [4.324, 0.111, 5.633], [2.386, 6.914, 5.853], [5.187, 4.408, 6.305], [7.48, 7.823, 7.739], [9.264, 7.805, 13.522], [4.714, 9.126, 6.177], [2.556, 3.998, 7.161], [0.423, 6.83, 10.578], [8.474, 4.891, 14.055], [2.218, 5.148, 13.208], [2.07, 1.671, 12.554], [6.7, 4.818, 6.682], [1.29, 4.928, 7.573], [9.103, 3.783, 15.038], [8.78, 9.622, 9.076], [6.398, 5.778, 21.764], [1.148, 8.532, 20.004], [3.209, 4.005, 16.395], [1.14, 5.804, 19.812], [9.26, 6.159, 13.437], [9.754, 9.721, 18.107], [8.93, 2.145, 16.933], [4.652, 8.534, 19.992], [4.65, 0.559, 19.807], [6.398, 0.528, 21.76], [7.074, 7.593, 16.926], [2.896, 5.779, 21.758], [9.901, 9.652, 20.301], [8.146, 1.815, 21.397], [6.937, 4.724, 17.824], [8.147, 7.064, 21.394], [8.152, 0.48, 17.745], [1.071, 4.047, 12.868], [7.228, 5.376, 15.022], [4.648, 1.816, 21.39], [4.647, 3.282, 20.001], [6.747, 8.869, 15.502], [6.416, 1.877, 17.377], [9.898, 8.216, 21.829], [0.25, 0.281, 15.717], [0.35, 8.922, 16.526], [6.396, 8.219, 21.816], [8.221, 6.283, 17.848], [4.648, 7.069, 21.385], [7.787, 8.287, 13.918], [6.396, 2.969, 21.825], [3.754, 1.965, 16.427], [1.144, 3.28, 20.001], [9.895, 5.775, 21.764], [8.154, 8.529, 20.004], [9.361, 1.449, 15.016], [9.893, 4.398, 20.294], [9.894, 2.967, 21.822], [9.741, 4.773, 18.182], [3.999, 5.977, 16.429], [5.25, 1.798, 14.843], [2.894, 4.4, 20.294], [7.186, 1.997, 14.716], [2.901, 8.218, 21.815], [0.948, 5.655, 17.634], [9.901, 0.526, 21.773], [3.508, 8.052, 16.487], [5.364, 3.741, 15.59], [2.895, 2.968, 21.821], [2.901, 9.651, 20.29], [8.153, 0.553, 19.816], [4.649, 5.804, 19.808], [8.181, 10.288, 15.815], [1.146, 1.815, 21.393], [2.902, 0.527, 21.758], [1.681, 6.53, 13.732], [5.062, 7.74, 14.992], [1.788, 7.524, 17.378], [4.775, 0.606, 17.666], [6.398, 4.4, 20.295], [8.144, 3.275, 20.001], [1.145, 7.066, 21.393], [6.414, 9.915, 18.139], [10.391, 8.217, 14.629], [8.145, 5.803, 19.812], [7.373, 3.427, 16.402], [2.221, 8.761, 15.219], [3.482, 9.57, 17.82], [1.143, 0.557, 19.812], [5.273, 10.398, 15.665], [6.404, 9.651, 20.29], [5.185, 5.724, 14.814], [1.426, 7.908, 14.197], [8.074, 4.244, 11.187], [1.378, 4.564, 16.042], [3.404, 4.631, 14.244], [2.688, 4.478, 18.216], [6.309, 4.286, 12.253], [9.876, 7.07, 17.027], [9.541, 6.293, 10.318]]}, "structure_after_r2SCAN": {"cell_angstrom": [10.5, 10.5, 27.0], "elements": "O O Si O O O O Si O O O Si O O O Si O Si Si O O O O O O O Si O Si Si O O O Si O O Si O Si O Si O O O O Si O O Si O Si O O O O Si O O Si O O Si Si O O Si Si O Si Si O O O O Hf O O O O O O O O O Hf Hf O Hf Hf O O Hf O Hf O O O Hf O Hf Hf O O O O O O Hf Hf O O O Hf Hf O O Hf O Hf O O Hf O O O Hf O O O O Hf Hf O Hf O O O Hf O O O O Hf Hf Be Be O O O Be O Be", "tags": "10001001100001100100101100100110101011111001100111110011100001001111001122121112221222121112211211212121222122111212121122221221111222112111212111111111", "positions_angstrom": [[6.389, 8.996, 9.867], [10.329, 9.98, 5.397], [3.38, 1.358, 6.1], [6.757, 5.049, 8.294], [0.696, 9.449, 9.92], [6.169, 8.656, 5.596], [4.841, 9.188, 7.779], [3.45, 9.164, 11.593], [2.924, 5.615, 11.751], [3.032, 5.545, 5.171], [8.821, 7.913, 5.472], [7.364, 7.682, 6.14], [7.902, 3.769, 6.325], [8.263, 7.158, 10.136], [3.487, 1.968, 10.484], [0.332, 0.782, 6.215], [10.494, 8.426, 7.505], [4.294, 2.029, 9.077], [10.331, 9.633, 8.594], [9.469, 2.91, 8.321], [9.21, 4.73, 10.335], [4.723, 3.605, 8.921], [4.939, 5.999, 10.075], [5.454, 0.885, 9.237], [10.488, 4.592, 6.616], [1.016, 7.548, 5.206], [10.207, 3.629, 9.612], [3.54, 8.05, 5.834], [9.413, 3.357, 6.76], [4.348, 6.31, 11.558], [9.949, 2.126, 13.222], [0.295, 0.471, 7.818], [0.203, 2.648, 10.776], [10.304, 8.426, 5.875], [4.353, 7.867, 11.973], [1.853, 0.997, 5.779], [0.548, 8.405, 11.158], [5.378, 5.633, 12.672], [3.494, 1.582, 12.066], [7.766, 4.444, 12.72], [0.652, 2.724, 12.366], [9.912, 2.078, 5.893], [6.963, 6.157, 5.836], [6.559, 4.101, 10.758], [0.919, 4.55, 9.078], [3.625, 4.202, 5.938], [1.872, 6.428, 7.337], [1.923, 8.795, 11.967], [7.752, 8.368, 9.239], [3.758, 9.463, 10.036], [5.729, 4.715, 9.477], [9.792, 8.74, 12.148], [3.558, 1.579, 7.707], [3.666, 2.724, 5.248], [4.575, 2.405, 12.964], [5.135, 9.774, 9.234], [3.876, 10.518, 12.368], [4.324, 0.111, 5.633], [2.386, 6.914, 5.853], [5.187, 4.408, 6.305], [7.48, 7.823, 7.739], [9.177, 8.111, 13.512], [4.714, 9.126, 6.177], [2.556, 3.998, 7.161], [0.377, 6.91, 10.646], [8.383, 5.2, 14.066], [2.095, 5.408, 13.173], [1.99, 1.838, 12.575], [6.7, 4.818, 6.682], [1.29, 4.928, 7.573], [9.011, 4.106, 15.062], [8.778, 9.63, 9.062], [6.25, 6.196, 21.778], [1.0, 8.95, 20.017], [3.059, 4.365, 16.408], [0.992, 6.223, 19.826], [9.156, 6.47, 13.458], [9.619, 10.095, 18.115], [8.798, 2.484, 16.966], [4.504, 8.952, 20.005], [4.502, 0.977, 19.82], [6.25, 0.946, 21.773], [6.974, 7.994, 16.881], [2.748, 6.198, 21.772], [9.753, 10.07, 20.315], [7.998, 2.233, 21.41], [6.809, 5.129, 17.813], [7.999, 7.482, 21.407], [8.005, 0.82, 17.761], [0.999, 4.25, 12.83], [7.114, 5.697, 14.991], [4.5, 2.235, 21.404], [4.499, 3.701, 20.015], [6.638, 9.221, 15.433], [6.273, 2.254, 17.389], [9.75, 8.635, 21.842], [0.154, 0.635, 15.745], [0.233, 9.281, 16.545], [6.248, 8.638, 21.829], [8.087, 6.682, 17.867], [4.5, 7.487, 21.399], [7.705, 8.648, 13.859], [6.248, 3.387, 21.839], [3.627, 2.324, 16.442], [0.996, 3.698, 20.014], [9.747, 6.193, 21.778], [8.006, 8.947, 20.017], [9.247, 1.786, 15.058], [9.745, 4.817, 20.307], [9.746, 3.385, 21.835], [9.591, 5.176, 18.184], [3.877, 6.322, 16.401], [5.125, 2.147, 14.879], [2.746, 4.818, 20.307], [7.057, 2.361, 14.745], [2.753, 8.637, 21.828], [0.816, 6.035, 17.646], [9.753, 0.945, 21.786], [3.404, 8.394, 16.482], [5.232, 4.104, 15.612], [2.747, 3.386, 21.834], [2.753, 10.07, 20.303], [8.005, 0.971, 19.829], [4.501, 6.222, 19.822], [8.07, 10.63, 15.817], [0.998, 2.234, 21.406], [2.754, 0.946, 21.771], [1.508, 6.786, 13.662], [4.964, 8.064, 14.966], [1.682, 7.89, 17.383], [4.631, 0.975, 17.686], [6.25, 4.819, 20.309], [7.996, 3.694, 20.015], [0.997, 7.484, 21.406], [6.266, 10.294, 18.166], [10.284, 8.539, 14.632], [7.997, 6.222, 19.825], [7.254, 3.78, 16.438], [2.136, 9.035, 15.177], [3.341, 9.945, 17.792], [0.995, 0.975, 19.825], [5.178, 10.756, 15.675], [6.256, 10.07, 20.304], [5.064, 6.04, 14.793], [1.299, 8.148, 14.226], [8.038, 4.362, 11.199], [1.236, 4.941, 16.055], [3.273, 4.947, 14.239], [2.554, 4.873, 18.22], [6.281, 4.484, 12.263], [9.747, 7.464, 17.047], [9.515, 6.355, 10.356]]}, "run_times": ["melt and quench of 2 cells with the learned potential PET-MAD, 64 runs (152 atoms): 2,042 to 4,110 s each on 4 vCPUs (AMD EPYC, Intel Xeon).", "r²SCAN relaxation, 128 runs (152 atoms): 95 to 919 s each on 16 vCPUs (AMD EPYC, Intel Xeon).", "HSE06 single point, 4 runs (152 atoms): 384 to 696 s each on 16 vCPUs (AMD EPYC, Intel Xeon)."]}